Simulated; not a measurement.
{"formula": "RbNaO", "space_group": "P4/nmm", "property": "Seebeck coefficient against doping and temperature", "of": {"carriers": "holes"}, "method": {"name": "Boltzmann equation at a constant relaxation time, on r²SCAN's bands with spin–orbit coupling", "program": "The DFT code and BoltzTraP2 26.3.1", "known_error": "In our only tests with gaps over 1 eV in r²SCAN, on three oxides and TiCoSb, whose gaps reach 2.2 eV, it fell short of all 14 measured coefficients, typically by a third."}, "notes": ["BoltzTraP2 interpolated the bands from 103 k-points that symmetry leaves distinct, and misses further points near the edges by about 3 meV.", "Each mass is that of one parabolic band with as many holes and the same conductivity or Seebeck coefficient.", "The values without an axis are for grains of all orientations side by side.", "While one sign of carrier conducts, the coefficient depends on how the relaxation time changes with energy, and not on its length. The second set of values has scattering in proportion to the density of states, which in doped crystals missed measurements by more, nearly always falling short, and sometimes had the wrong sign.", "Doping only moves the Fermi level in the static crystal's bands, which is crude at 10²¹ per cm³. Phonon drag and polarons are left out, and whether the crystal can be so doped or so heated isn't calculated.", "The remaining notes are on the crystal's structure and ground state.", "The gap in r²SCAN is typically 20 to 30% too narrow, by our tests."], "caution": "Some of these results are doubtful; see the notes after them.", "structure": {"origin_choice": 2, "cell": {"a": 4.05, "c": 6.498}, "sites": [["Rb", "2c", 0.25, 0.25, 0.357], ["Na", "2a", 0.75, 0.25, 0], ["O", "2c", 0.25, 0.25, 0.8063]], "relaxed_in": "r²SCAN", "starting_structure": "a calculated one from the Materials Project"}, "values": {"net_doping_per_cm3": [1e+18, 1e+19, 1e+20, 1e+21], "seebeck_coefficient_microvolt_per_K": {"300 K": [728, 531, 338, 173], "600 K": [862, 664, 466, 276], "900 K": [917, 719, 521, 324]}, "seebeck_coefficient_with_scattering_by_density_of_states_microvolt_per_K": {"300 K": [610, 412, 224, 73], "600 K": [749, 551, 354, 168], "900 K": [830, 632, 434, 242]}, "seebeck_coefficient_by_axis_microvolt_per_K": {"a": {"300 K": [731, 533, 341, 176], "600 K": [863, 665, 467, 276], "900 K": [916, 718, 520, 324]}, "c": {"300 K": [719, 522, 328, 162], "600 K": [859, 661, 464, 275], "900 K": [919, 721, 523, 327]}}, "conductivity_over_relaxation_time_1e18_per_ohm_m_s": {"300 K": [0.0065, 0.065, 0.64, 5.8], "600 K": [0.0042, 0.042, 0.42, 3.9], "900 K": [0.0031, 0.031, 0.31, 3.0]}, "conductivity_over_relaxation_time_by_axis_1e18_per_ohm_m_s": {"a": {"300 K": [0.0075, 0.075, 0.74, 6.7], "600 K": [0.0049, 0.049, 0.49, 4.6], "900 K": [0.0036, 0.036, 0.36, 3.5]}, "c": {"300 K": [0.0046, 0.046, 0.45, 3.9], "600 K": [0.0028, 0.028, 0.28, 2.6], "900 K": [0.002, 0.02, 0.2, 2.0]}}, "fermi_level_below_the_valence_band_top_eV": {"300 K": [-0.14, -0.08, -0.02, 0.05], "600 K": [-0.37, -0.26, -0.14, -0.01], "900 K": [-0.64, -0.46, -0.28, -0.1]}, "conductivity_mass_in_electron_masses": {"300 K": [4.3, 4.3, 4.4, 4.9], "600 K": [6.7, 6.7, 6.8, 7.1], "900 K": [9.1, 9.1, 9.2, 9.4]}, "seebeck_mass_in_electron_masses": {"300 K": [6.2, 6.2, 6.4, 7.6], "600 K": [8.7, 8.7, 8.7, 9.0], "900 K": [8.8, 8.9, 8.9, 8.9]}, "highest_power_factor_over_relaxation_time_1e10_W_per_m_K2_s": {"300 K": 17, "600 K": 30, "900 K": 31}, "doping_at_that_power_factor_per_cm3": {"300 K": 1e+21, "600 K": 1e+21, "900 K": 1e+21}, "seebeck_coefficient_at_that_power_factor_microvolt_per_K": {"300 K": 173, "600 K": 276, "900 K": 324}, "gap_of_these_bands_eV": 2.9}, "ground_state": {"method": "r²SCAN", "program": "dft", "energy_above_hull_meV_per_atom": 0, "magnetic_order": "none"}, "notes_on_the_results": {"notes": ["The bands have a gap of 2.90 eV, against a gap of 2.92 eV without spin–orbit coupling.", "Within 0.3 eV of their top, the valence bands have maxima at Z (one valley), at Z (one valley, 0.03 eV lower), at a point near k = (0.29, 0, 0) (4 valleys, 0.11 eV lower), at a point near k = (0.5, 0.15, 0) (4 valleys, 0.20 eV lower) and further off at other points. Here k is in the reciprocal axes of the conventional cell. Valleys with a barrier of under 15 meV between them count as one.", "The highest power factor is sought among the dopings of 10¹⁷ to 10²¹ per cm³ that give the coefficient the carriers' own sign, and leave the Fermi level within 0.5 eV of the gap. At 300, 600 and 900 K it is still rising at one of those limits.", "The remaining notes are on the crystal's structure and ground state.", "Learned potentials relaxed some other structures of this formula and put them higher, and DFT didn't calculate them, so one may still be lower."]}, "run_times": {"this_property": ["r²SCAN+SOC single point with band energies, 2 runs (6 atoms, 96 k-points): 7 s (bands at 50 k-points) and 10 s (bands at 72 k-points) on 16 vCPUs (Intel Xeon).", "r²SCAN+SOC single point with band energies (6 atoms, 96 k-points, bands at 17 k-points): 13 s on 4 vCPUs (Intel Xeon).", "BoltzTraP2, band interpolation and Boltzmann transport (6 atoms, 8 bands, 103 irreducible k-points): 7 s on 4 vCPUs (AMD EPYC).", "BoltzTraP2, band interpolation and search for valleys (6 atoms, 8 bands, 103 irreducible k-points): 4 s on 4 vCPUs (AMD EPYC).", "Together these used 6.1 vCPU-minutes."]}}